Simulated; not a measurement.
{"formula": "C18H24FeN14O6", "space_group": "R-3", "property": "orbital make-up of the electronic states", "method": {"name": "r²SCAN+rVV10, with Löwdin's projections of the states", "program": "our DFT code", "known_error": "In our tests on 61 crystals, our DFT code and VASP agreed within 0.05 eV on a centre and 1 point on a share nine times in ten, but another choice of orbitals often changes a share by 10 to 60% of itself, and typically moves a centre by 0.1 eV, or by 0.3 for an early metal's d and 0.7 for a metal's p."}, "notes": ["Our DFT code projects the states on free atoms' orbitals, made orthogonal by Löwdin's method, and our own script averages over energy, so counts and shares are approximate.", "A shell's centre is the mean energy of the middle 80% of its filled states, over all its element's atoms, and its marks are the means around their 10% and 90% points. Its count includes its share of the bonds, so a formally empty shell has one too.", "Energies are from the valence-band top, and states are counted down to −12 eV. A shell may have gaps between its marks, so its centre is a mean and needn't be a level. Weight in a distant band can pull a mark far out, and the centre too.", "The shares of the highest filled and the lowest empty state are means over any states that are degenerate with them. Those within 0.3 eV can differ, since a flatter band nearby can outweigh that state.", "The rest of the states lies in shells that aren't named, such as most elements' outer s, or in no orbital, as between the atoms. Most metals' empty p shells aren't projected on, so their neighbours' counts and shares take in part of that weight."], "caution": "Some of these results are doubtful; see the notes after them.", "values": {"filled_shells": {"Fe 3d": {"electrons_per_atom": 6.6, "centre_eV": -0.58, "lower_mark_eV": -4.9, "upper_mark_eV": 0.0}, "C 2p": {"electrons_per_atom": 2.7, "centre_eV": -6.46, "lower_mark_eV": -11.2, "upper_mark_eV": -2.1}, "O 2p": {"electrons_per_atom": 4.4, "centre_eV": -5.12, "lower_mark_eV": -9.9, "upper_mark_eV": -2.7}, "N 2p": {"electrons_per_atom": 3.1, "centre_eV": -6.78, "lower_mark_eV": -11.3, "upper_mark_eV": -3.6}, "H 1s": {"electrons_per_atom": 0.6, "centre_eV": -8.3, "lower_mark_eV": -11.4, "upper_mark_eV": -6.5}}, "shares_within_0.3_eV_of_the_valence_band_top_percent": {"Fe 3d": 88, "C 2p": 8, "N 2p": 3, "the rest": 1}, "shares_within_0.3_eV_of_the_conduction_band_bottom_percent": {"O 2p": 55, "N 2p": 37, "H 1s": 1, "C 2p": 1, "the rest": 5}, "shares_of_the_highest_filled_state_percent": {"Fe 3d": 86, "C 2p": 10, "N 2p": 3, "the rest": 1}, "shares_of_the_lowest_empty_state_percent": {"O 2p": 54, "N 2p": 37, "C 2p": 2, "H 1s": 1, "the rest": 6}}, "structure": {"cell": {"a": 12.077, "c": 13.932}, "sites": [["Fe", "3a", 0, 0, 0], ["C", "18f", 0.0047, 0.1623, 0.17], ["C", "18f", 0.0455, 0.4267, 0.8584], ["C", "18f", 0.06, 0.5041, 0.7135], ["O", "18f", 0.0484, 0.9291, 0.3937], ["N", "6c", 0, 0, 0.3936], ["N", "18f", 0.0228, 0.5756, 0.2205], ["N", "18f", 0.045, 0.1537, 0.079], ["H", "18f", -0.0005, 0.3728, 0.922], ["H", "18f", 0.0312, 0.5182, 0.6436], ["H", "18f", 0.0531, 0.9212, 0.7869], ["H", "18f", 0.0361, 0.8223, 0.5639]], "relaxed_in": "r²SCAN+rVV10", "starting_structure": "a measured one from the Crystallography Open Database"}, "ground_state": {"method": "r²SCAN+rVV10", "program": "our DFT code", "energy_above_hull_meV_per_atom": 291, "magnetic_order": "none"}, "notes_on_the_results": {"notes": ["What a shell has below the lowest energy that is counted, as in the 2s bands of N, O and F, is left out, so its count can be short. That limit may run through a band here, so the marks and centres of C 2p, N 2p and H 1s may depend on it.", "The remaining notes are on the crystal's structure and ground state.", "Its volume ends 10% smaller than in the measured structure from which it began. The calculation leaves out thermal and zero-point expansion.", "An atom of Fe has a shortest bond of 1.99 Å, against 2.20 in the starting structure. So it may have ended in a lower spin state than the real crystal's, and then the structure, moments and gap aren't the real one's.", "In our tests on crystals of molecules, so narrow a gap in r²SCAN+rVV10 was typically 40 to 50% narrower than HSE06's."]}, "run_times": {"this_property": ["Our DFT code, r²SCAN+rVV10 single point with density of states (63 atoms, 3×3×3 k-mesh, 7×7×7 k-mesh for the density of states): 1.7 min on 16 vCPUs (Intel Xeon)."]}}